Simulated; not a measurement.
{"formula": "NbSi", "space_group": "Cmcm", "property": "relaxed structure and formation energy", "method": {"name": "r²SCAN", "program": "dft", "known_error": "On alloys and other crystals with few anions or none in our tests, it missed measured formation enthalpies by 0.05 eV per atom and volumes by 1.5% on average. Its competing phases and elements may have used one too. Put on one zero, their energies agreed within 0.13 meV per atom in nine of ten, but about one magnetic run in fifty ended in another state."}, "notes": ["A learned potential took the relaxation's first steps, and DFT finished it. No distortion of lower symmetry was looked for, except any that an order of spins or orbitals brings, so the crystal may be unstable against one.", "The hull is built from a list of measured and predicted phases of these elements, in the same method. Most of those were relaxed by a learned potential and then loosely by DFT, which in a few left the potential's cell as it was.", "In our tests the cohesive energies of 22 transition metals missed by 0.4 eV per atom on average, and a compound carries its elements' errors in proportion.", "The states at the Fermi level are averaged over about 0.1 eV.", "The formation energy is relative to bcc Nb and diamond Si.", "Our list of phases has no other structure of this formula, so none was compared."], "values": {"formation_energy_eV_per_atom": -0.61, "energy_above_hull_meV_per_atom": 41, "cohesive_energy_eV_per_atom": 6.16, "band_gap_eV": 0.0, "states_at_fermi_level_per_eV_per_atom": 0.51, "unenhanced_sommerfeld_coefficient_mJ_per_K2_per_mol_of_atoms": 1.21, "density_g_per_cm3": 6.55, "volume_Å3_per_atom": 15.34, "magnetic_order": "none", "dimensions_of_bonding": 3, "is_polar": false, "nearest_neighbours_Å": {"Si–Si": 2.39, "Nb–Si": 2.62}, "neighbours": {"Nb": "7 Si (5 at 2.62 and 2 at 2.72 Å) and 8 Nb (2 at 3.25, 4 at 3.27 and 2 at 3.51 Å)", "Si": "2 Si at 2.39 Å and 7 Nb (5 at 2.62 and 2 at 2.72 Å)"}, "lowest_mixture_of_other_formulas": [{"formula": "Nb5Si3", "space_group": "I4/mcm", "share_of_atoms": 0.571, "formation_energy_eV_per_atom": -0.738, "structure_is_from": "the Materials Project"}, {"formula": "NbSi2", "space_group": "P6_422", "share_of_atoms": 0.429, "formation_energy_eV_per_atom": -0.535, "structure_is_from": "the Materials Project"}], "energy_above_that_mixture_meV_per_atom": 41}, "structure": {"cell": {"a": 3.511, "b": 9.408, "c": 3.716}, "sites": [["Nb", "4c", 0, 0.1418, 0.25], ["Si", "4c", 0, 0.4205, 0.25]], "relaxed_in": "r²SCAN", "before_relaxation": {"source": "a calculated one from the Alexandria database", "space_group": "Cmcm", "cell": {"a": 3.508, "b": 9.471, "c": 3.746}, "sites": [["Nb", "4c", 0, 0.1422, 0.25], ["Si", "4c", 0, 0.42, 0.25]]}}, "notes_on_the_results": {"notes": ["The relaxed crystal is itself among the listed phases, one from Alexandria.", "No lower state came from starting with parallel spins."]}, "run_times": {"relaxation_and_ground_state": ["The learned potential PET-MAD, first guess at the structure, which DFT may not use (4 atoms): 10 s on 4 vCPUs (Intel Xeon).", "r²SCAN single point, 4 runs (4 atoms): from 5 s (480 k-points, light settings) to 10 s (480 k-points, spin-polarised, light settings) on 4 vCPUs, summing to 28 s.", "r²SCAN relaxation (4 atoms, 672 k-points, 6 steps): 9 s on 4 vCPUs (AMD EPYC).", "r²SCAN relaxation (4 atoms, 3,600 k-points, 5 steps): 11 s on 16 vCPUs (AMD EPYC).", "r²SCAN single point with band energies (4 atoms, 756 k-points, bands at 550 k-points): 12 s on 4 vCPUs (AMD EPYC).", "Together these used 6.9 vCPU-minutes."]}}